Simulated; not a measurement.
{"formula": "SiSe2", "space_group": "I4/mcm", "property": "band gap under pressure", "method": {"name": "r²SCAN+rVV10, from cells of slightly less and more volume with the shape and atoms relaxed, at 0 K", "program": "our DFT code", "known_error": "In our tests of r²SCAN on nine mostly stiff crystals without moments, the gap's dE/d ln V was on average 1.0 eV from the measured one and its dE/dP 7 meV per GPa, though a soft crystal's error per GPa can be many times that."}, "notes": ["Its molecules, chains or layers are only weakly bound to one another, so the modulus, and any slope per GPa, is rough.", "The remaining notes are on the crystal's structure and ground state.", "The gap in r²SCAN+rVV10 is typically 20 to 30% too narrow, by our tests."], "caution": "Some of these results are doubtful; see the notes after them.", "values": {"gap_slope_with_pressure_meV_per_GPa": -313, "gap_slope_with_log_volume_eV": 3.04, "least_direct_gap_slope_with_log_volume_eV": 3.04, "hydrostatic_bulk_modulus_GPa": 9.7}, "structure": {"cell": {"a": 7.822, "c": 5.91}, "sites": [["Si", "4b", 0, 0.5, 0.25], ["Se", "8h", 0.1573, 0.6573, 0]], "relaxed_in": "r²SCAN+rVV10", "starting_structure": "a calculated one from the Materials Project"}, "ground_state": {"method": "r²SCAN+rVV10", "program": "our DFT code", "energy_above_hull_meV_per_atom": 30, "band_gap_eV": 1.91, "magnetic_order": "none"}, "repeats": [{"of": "a calculation under pressure", "report": ["This is VASP's calculation of the response to pressure, in r²SCAN+rVV10, after the crystal was relaxed again.", "Under pressure: with 2% less and more volume (steps of 0.02 in ln V), and the shape and atoms relaxed, the pressure changes by +0.21 and −0.18 GPa, which is a bulk modulus of 9.7 GPa.", "The r²SCAN+rVV10 gap changes by −61 meV when squeezed and by +61 meV when stretched, so dE/d ln V is 3.05 eV and dE/dP is −315.5 meV per GPa.", "The gap stays direct, so the least direct gap has the same slope.", "To allow for noise, this repeat takes a kink 1.5 times as large as a first run would. It may leave a strained cell's shape less fully relaxed, and doesn't refine its search for the band edges."], "run_times": {"this_calculation": ["The learned potential PET-OMat, finite-difference Hessian to precondition DFT's relaxation, 4 runs (6 atoms): 7 to 9 s each on 4 vCPUs (AMD EPYC), summing to 34 s."]}}], "notes_on_the_results": {"notes": ["With 2% less and more volume (steps of 0.02 in ln V), and the shape and atoms relaxed, the pressure changes by +0.21 and −0.18 GPa, which is a bulk modulus of 9.7 GPa. Each 1% of volume changes a by 0.48% and c by 0.04%.", "The r²SCAN+rVV10 gap changes by −61 meV when squeezed and by +61 meV when stretched, so dE/d ln V is 3.04 eV and dE/dP is −312.8 meV per GPa.", "The gap stays direct, so the least direct gap has nearly the same slope.", "In this method a strain lowers the structure's energy, so it is mechanically unstable, and these results are for it with its symmetry kept.", "The remaining notes are on the crystal's structure and ground state.", "The crystal lies 30 meV per atom above another structure of this formula, one built by analogy with a form of SiS₂, in space group P2_1/c, whose strongest bonds, judged by their lengths, form layers."]}, "run_times": {"this_property": ["Our DFT code, r²SCAN+rVV10 relaxation in a fixed cell, 5 runs (6 atoms, 256 k-points): from 5 s (1 step) to 7 s (3 steps) on 16 vCPUs (AMD EPYC), summing to 29 s.", "Our DFT code, r²SCAN+rVV10 single point with band energies, 3 runs (6 atoms, 45 k-points, bands at 25 k-points): 6 to 7 s each on 4 vCPUs (AMD EPYC), summing to 19 s.", "Together these used 9.0 vCPU-minutes."]}}